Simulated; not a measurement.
{"formula": "ZnFeF5·2H2O", "space_group": "Imma", "property": "spontaneous polarisation and its reversal", "method": {"name": "the symmetry of the structure as r²SCAN+U (U = 2.5 eV on Fe) relaxed it, within 0.03 Å", "program": "dft", "known_error": "A shallow polar well can be lost in this method, as that of SbSI, a real ferroelectric, was in our tests."}, "notes": ["The remaining notes are on the crystal's structure and ground state.", "A measured crystal that otherwise matches it is reported with a distortion to a lower symmetry, which the calculated one lacks.", "In our tests on five chlorides and bromides, the gap in r²SCAN with a U was up to 1.5 eV too narrow. We have tested no fluoride, whose gap may be several eV too narrow.", "r²SCAN+U can choose the wrong magnetic order, or give one to a crystal that really has none."], "values": {"spontaneous_polarisation_μC_per_cm2": 0}, "structure": {"cell": {"a": 7.489, "b": 10.811, "c": 6.45}, "sites": [["Zn", "4a", 0, 0, 0], ["Fe", "4c", 0.25, 0.25, 0.25], ["O", "8h", 0, 0.0565, 0.7012], ["H", "16j", 0.1044, 0.0836, 0.6239], ["F", "4e", 0, 0.25, 0.3334], ["F", "16j", 0.2058, 0.1233, 0.0451]], "relaxed_in": "r²SCAN+U (U = 2.5 eV on Fe)", "starting_structure": "a measured one from the Crystallography Open Database"}, "ground_state": {"method": "r²SCAN+U", "program": "dft", "energy_above_hull_meV_per_atom": 0, "magnetic_order": "antiferromagnetic"}, "notes_on_the_results": {"notes": ["The polar starting structure relaxes into one that isn't polar, and so has nothing to reverse.", "The remaining notes are on the crystal's structure and ground state.", "The crystal's relaxation began in space group Imm2 with 26 atoms in the primitive cell, and ended within 0.03 Å of the higher symmetry of space group Imma."]}}